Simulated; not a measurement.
{"formula": "HfTe3O8", "space_group": "Ia-3", "property": "electric field gradients and quadrupole couplings", "method": {"name": "r²SCAN", "program": "dft", "known_error": "In our tests on 74 crystals, 83 quadrupole couplings of various elements lay typically 10% from the measured ones, and within 25% four times in five, though small ones can be far off."}, "notes": ["The gradients are for atoms at rest. Vzz is the tensor's principal value of largest size. A coupling is the size of eQVzz/h, for the isotope's tabulated quadrupole moment Q (Stone, IAEA, INDC(NDS)-0833, 2021). A site's number counts its element's sites in the structure's order.", "Spin–orbit coupling is left out, which can move the gradients at and beside Hf and Te. In our tests it moved some heavy elements' by next to nothing, and Bi's in Bi₂Se₃ by over half.", "The remaining notes are on the crystal's structure and ground state.", "The gap in r²SCAN is typically 20 to 30% too narrow, by our tests.", "With spin–orbit coupling a gap in r²SCAN is usually too narrow, so it needn't be nearer the real one than the gap without."], "caution": "The crystal's structure or ground state is in some doubt; see the notes after the results.", "structure": {"cell": {"a": 11.356}, "sites": [["Hf", "8a", 0, 0, 0], ["Te", "24d", 0.203, 0, 0.25], ["O", "16c", 0.1671, 0.1671, 0.1671], ["O", "48e", 0.0635, 0.139, 0.5989]], "relaxed_in": "r²SCAN", "starting_structure": "a measured one from the Crystallography Open Database"}, "values": {"sites": {"Hf": {"Vzz_1e21_V_per_m2": -0.55, "asymmetry": 0.0, "isotope": "177Hf", "quadrupole_coupling_size_MHz": 45.2, "highest_NQR_line_MHz": 9.68}, "Te": {"Vzz_1e21_V_per_m2": -51.2, "asymmetry": 0.52}, "O1": {"Vzz_1e21_V_per_m2": -10.1, "asymmetry": 0.0, "Vzz_axis": "along ⟨111⟩", "isotope": "17O", "quadrupole_coupling_size_MHz": 6.25, "highest_NQR_line_MHz": 1.87}, "O2": {"Vzz_1e21_V_per_m2": 10.8, "asymmetry": 0.15, "Vzz_axis": "towards a neighbouring Te", "isotope": "17O", "quadrupole_coupling_size_MHz": 6.67, "highest_NQR_line_MHz": 1.99}}}, "ground_state": {"method": "r²SCAN", "program": "dft", "energy_above_hull_meV_per_atom": 0, "magnetic_order": "none"}, "notes_on_the_results": {"notes": ["By Löwdin's projections, O1's p orbital along the axis of Vzz holds 1.87 electrons, and the two across it 1.58 each on average; O2's p orbital along the axis of Vzz holds 1.48 electrons, and the two across it 1.79 each on average. These counts move charge from anions to cations, so they compare only between sites with like neighbours, and to about 0.03 electron. In our tests such counts followed large changes of a gradient, but not always those of about 10%.", "The remaining notes are on the crystal's structure and ground state.", "The ground state's band edges weren't searched for again with spin–orbit coupling, so its gap with that may be too wide."]}, "run_times": {"this_property": ["r²SCAN single point with electric field gradients (48 atoms, 4×4×4 k-mesh): 14 s on 16 vCPUs (AMD EPYC).", "r²SCAN single point (48 atoms, 4×4×4 k-mesh): 20 s on 16 vCPUs (AMD EPYC).", "Together these used 9.1 vCPU-minutes."]}}